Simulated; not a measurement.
{"material": "amorphous SiO₂/largely crystalline HfO₂ with an oxide layer of 75% Ta and 25% Sr", "family": "dipole layers between amorphous silica and largely crystalline hafnia", "design": {"dopant": "Ta", "codopant": "Sr", "share": 25}, "added_cations_1e14_per_cm2": {"Sr": 1.81, "Ta": 5.44}, "method": "Learned potentials made this structure. NEP89 quenched the two films, and PET-MAD relaxed them, and then, with every mass set to 25 u, melted the middle of the stack at 5000 K, held it at 3200 K for 4.5 ps, cooled it to 1400 K in 9 ps and then to 100 K, and relaxed it. r²SCAN at 500 eV (PAW, Γ point, dipole correction) then relaxed it for up to 12 steps, towards 0.12 eV/Å. Atoms tagged 0 stayed where the potentials put them, and those tagged 2 moved as one body. The undoped stacks' and crystalline oxides' values were calculated beforehand in the DFT code, with the same PAW files. A threshold shift is the vacuum step of a blank, which is the same stack with a layer of HfO₂, less this stack's.", "check_against_measurements": "This method missed its check: for six elements, differences between mean shifts were 0.32 V off, where 0.25 was allowed and predicting no change gives 0.44. That supports a large change's direction, and not its size. The other quantities are unchecked. Measured with Sr alone, in other stacks: the most negative of five caps of unknown dose (Kirsch et al., Applied Physics Letters, 2008), whose shifts were 0.25 to 0.6 V in size (Sivasubramani et al., VLSI Symposium 2007).", "limits": "There is no silicon channel, gate metal or fixed charge, and the layer was put at the interface by hand. The potentials have no explicit long-range electrostatics. PET-MAD's energies favour large dipoles more than r²SCAN's do, so it probably exaggerates differences between layers. The slab's free faces can set its gap. The melt's height is fixed by an assumed volume for each oxide, which the added thickness mostly repeats.", "note": "This is one small glass. Its step scatters from glass to glass by 0.6 to 1.2 V, depending on the layer, so only the mean of many is a prediction. A state's shares are as the DFT code divides it among the atoms, and another division would give other shares.", "zero_of_the_shifts": "The blank only adds HfO₂ to HfO₂, which should shift nothing, yet its vacuum step lies 0.26 ± 0.05 V from that of the stack with no layer, for an unknown cause. So the zero of these shifts is unsure by about that much, and those from the blank were mostly more negative than the measured ones.", "threshold_shift_of_all_cells_V": {"mean": -0.465, "standard_error": 0.065, "cells": 127, "mean_from_the_stack_with_no_layer": -0.205}, "r2SCAN": {"vacuum_step_hafnia_less_silica_eV": -1.531, "slab_gap_eV": 3.97, "highest_filled_state_shares": {"O": 0.95, "Si": 0.04, "Hf": 0.0, "Sr": 0.01, "Ta": 0.0}, "lowest_empty_state_shares": {"O": 0.37, "Si": 0.0, "Hf": 0.17, "Sr": 0.0, "Ta": 0.45}, "threshold_shift_V": -0.392, "largest_force_left_eV_per_angstrom": 0.284, "dopants": {"Sr": {"effective_coordination_number": 5.49, "oxygen_bond_angstrom": 2.576, "share_of_its_oxygens_on_Si": 0.42, "share_of_its_oxygens_on_Hf": 0.42}, "Ta": {"effective_coordination_number": 4.92, "oxygen_bond_angstrom": 1.94, "share_of_its_oxygens_on_Si": 0.17, "share_of_its_oxygens_on_Hf": 0.54}}, "Si_O_Si_bridges": 45, "oxygens_on_one_Si": 6, "O_O_bonds": 0}, "structure_from_the_learned_potentials": {"cell_angstrom": [10.5, 10.5, 30.0], "elements": "O O O O O Si O Si O O O O Si O Si O Si O Si O O O O Si O Si Si Si O Si O O O Si O Si Si O Si Si O O Si O O Si O Si O O O O O O O Si Si O O O O Si O O O O O O Si O O Si O O O O Hf O Hf Hf Hf Hf O O O O O O O Hf O O O O O O Hf O Hf Hf O O O O O O Hf O O O O Hf O Hf O O O Hf O Hf O O O O Hf O O O O O Hf Hf Hf O O Hf Hf O O Hf O Hf Hf Hf O Sr O O O Ta Ta O O O O O O O Ta Sr O Ta O Ta O O Ta O O", "tags": "1110100010101001100111111110100100011111110100100011001110100000010000101121112222212122212111212212111121221121212122222211221222121111121121121111111111111111111111111", "positions_angstrom": [[3.962, 1.969, 10.301], [2.505, 7.663, 10.052], [5.683, 5.919, 11.626], [7.817, 4.798, 8.198], [10.288, 4.214, 12.408], [1.522, 1.25, 6.447], [5.402, 3.393, 7.941], [4.64, 0.647, 6.578], [3.757, 2.865, 18.679], [2.52, 8.545, 5.627], [4.058, 4.71, 9.96], [1.077, 5.396, 6.928], [4.411, 0.538, 9.66], [9.558, 6.74, 8.159], [8.636, 4.002, 7.042], [9.479, 1.016, 9.567], [2.931, 7.621, 11.618], [3.071, 0.876, 6.333], [10.462, 2.067, 8.801], [4.275, 8.419, 11.914], [1.836, 8.442, 12.482], [7.546, 6.776, 9.926], [5.473, 10.225, 13.36], [9.599, 5.562, 11.832], [10.392, 1.554, 12.003], [0.231, 8.508, 12.25], [5.563, 9.392, 11.967], [1.106, 8.886, 6.345], [8.109, 5.945, 12.375], [4.436, 5.568, 5.946], [0.708, 10.421, 5.884], [0.576, 3.012, 9.972], [4.964, 9.688, 5.945], [10.241, 6.297, 6.74], [1.336, 2.779, 5.842], [0.493, 9.373, 15.032], [4.336, 5.08, 11.505], [8.088, 0.356, 11.9], [3.492, 2.421, 11.797], [9.453, 0.477, 11.133], [3.132, 6.054, 12.02], [9.512, 5.154, 10.264], [2.011, 4.146, 6.474], [10.265, 9.519, 11.092], [1.316, 8.785, 7.971], [4.153, 4.334, 8.426], [2.061, 3.133, 12.026], [5.995, 3.208, 6.417], [0.04, 7.7, 5.962], [4.352, 5.691, 7.567], [10.401, 6.952, 11.971], [10.128, 9.132, 13.646], [7.597, 3.036, 6.311], [9.241, 5.176, 6.072], [3.033, 10.177, 9.573], [0.524, 2.981, 11.588], [7.025, 6.773, 11.466], [9.753, 3.099, 7.783], [6.814, 8.304, 11.995], [5.626, 4.54, 5.552], [3.855, 8.33, 7.866], [4.02, 8.399, 6.236], [4.667, 7.1, 5.5], [5.421, 1.825, 5.813], [1.115, 1.322, 7.992], [5.487, 10.296, 10.618], [2.792, 3.655, 7.827], [5.012, 0.698, 8.163], [2.661, 8.774, 8.888], [3.067, 4.83, 5.432], [4.466, 3.653, 12.281], [8.626, 5.834, 9.128], [3.826, 0.384, 18.896], [10.39, 5.354, 18.77], [2.262, 1.978, 24.567], [2.158, 8.535, 20.171], [3.983, 9.507, 20.376], [8.946, 9.126, 18.884], [7.511, 8.376, 24.14], [2.26, 5.79, 23.044], [0.511, 8.377, 24.142], [0.511, 3.126, 24.142], [7.511, 6.903, 22.752], [9.242, 5.428, 20.976], [0.51, 9.628, 22.557], [7.534, 0.788, 18.896], [0.512, 1.654, 22.752], [5.762, 7.231, 24.566], [0.511, 4.377, 22.559], [9.326, 0.287, 17.79], [9.259, 9.67, 24.513], [9.946, 7.971, 20.906], [2.184, 3.037, 20.71], [9.248, 0.257, 20.974], [9.26, 1.978, 24.565], [7.411, 7.609, 20.3], [4.012, 8.376, 24.143], [7.51, 1.653, 22.751], [5.618, 1.481, 18.613], [5.76, 5.789, 23.044], [6.063, 6.942, 17.357], [0.593, 0.383, 18.73], [7.363, 5.357, 18.904], [6.871, 8.494, 15.544], [2.26, 7.229, 24.568], [7.17, 5.138, 15.824], [5.76, 0.54, 23.041], [9.261, 7.229, 24.567], [5.723, 0.188, 20.876], [4.313, 7.467, 20.265], [4.009, 4.376, 22.561], [0.404, 9.566, 20.426], [7.51, 9.627, 22.556], [2.575, 6.995, 18.885], [4.009, 9.626, 22.558], [5.826, 2.955, 20.252], [2.258, 9.671, 24.516], [2.26, 0.541, 23.042], [0.511, 6.904, 22.753], [9.261, 0.541, 23.041], [5.761, 1.98, 24.566], [5.76, 4.421, 24.518], [1.1, 7.986, 15.606], [5.773, 5.478, 20.926], [7.511, 3.125, 24.142], [4.011, 1.654, 22.753], [1.724, 10.38, 14.729], [4.01, 6.902, 22.756], [7.508, 4.376, 22.559], [2.258, 4.42, 24.519], [7.491, 4.103, 20.482], [9.261, 5.79, 23.043], [7.544, 9.768, 20.339], [9.172, 3.2, 19.73], [9.061, 2.009, 16.823], [2.219, 1.622, 19.277], [4.036, 4.124, 20.314], [9.26, 4.419, 24.515], [2.224, 0.366, 20.925], [9.66, 3.64, 17.676], [5.761, 9.671, 24.515], [0.502, 4.253, 20.38], [9.226, 6.965, 19.45], [4.011, 3.125, 24.143], [9.817, 9.949, 16.018], [2.374, 3.602, 16.13], [2.246, 5.531, 20.475], [9.408, 6.808, 14.923], [0.949, 3.028, 18.327], [3.608, 0.193, 14.344], [5.692, 4.8, 17.06], [4.525, 5.412, 18.692], [4.162, 9.122, 15.356], [0.644, 7.646, 18.354], [5.746, 0.16, 16.995], [5.859, 8.936, 18.983], [3.707, 8.22, 17.785], [3.389, 1.073, 12.657], [5.896, 6.922, 19.39], [7.825, 10.447, 14.145], [2.082, 5.909, 17.158], [7.862, 6.89, 15.831], [8.92, 6.979, 17.361], [5.256, 8.877, 16.849], [10.465, 4.713, 16.189], [3.801, 1.596, 15.404], [0.388, 6.585, 16.683], [4.407, 4.689, 15.866], [6.195, 3.063, 17.497]]}, "structure_after_r2SCAN": {"cell_angstrom": [10.5, 10.5, 30.0], "elements": "O O O O O Si O Si O O O O Si O Si O Si O Si O O O O Si O Si Si Si O Si O O O Si O Si Si O Si Si O O Si O O Si O Si O O O O O O O Si Si O O O O Si O O O O O O Si O O Si O O O O Hf O Hf Hf Hf Hf O O O O O O O Hf O O O O O O Hf O Hf Hf O O O O O O Hf O O O O Hf O Hf O O O Hf O Hf O O O O Hf O O O O O Hf Hf Hf O O Hf Hf O O Hf O Hf Hf Hf O Sr O O O Ta Ta O O O O O O O Ta Sr O Ta O Ta O O Ta O O", "tags": "1110100010101001100111111110100100011111110100100011001110100000010000101121112222212122212111212212111121221121212122222211221222121111121121121111111111111111111111111", "positions_angstrom": [[4.143, 1.769, 10.554], [2.637, 7.596, 9.996], [5.834, 5.781, 11.666], [7.817, 4.798, 8.198], [10.51, 4.216, 12.32], [1.522, 1.25, 6.447], [5.402, 3.393, 7.941], [4.64, 0.647, 6.578], [4.727, 1.995, 18.348], [2.52, 8.545, 5.627], [4.126, 4.62, 9.986], [1.077, 5.396, 6.928], [4.513, 0.44, 9.684], [9.558, 6.74, 8.159], [8.636, 4.002, 7.042], [9.45, 1.05, 9.568], [3.114, 7.595, 11.545], [3.071, 0.876, 6.333], [10.462, 2.067, 8.801], [4.441, 8.408, 11.9], [1.98, 8.431, 12.312], [7.583, 6.753, 9.958], [5.75, 10.132, 13.3], [9.759, 5.527, 11.764], [10.355, 1.541, 11.995], [0.388, 8.46, 12.027], [5.806, 9.319, 11.901], [1.106, 8.886, 6.345], [8.29, 5.911, 12.431], [4.436, 5.568, 5.946], [0.708, 10.421, 5.884], [0.669, 2.961, 9.964], [4.964, 9.688, 5.945], [10.241, 6.297, 6.74], [1.336, 2.779, 5.842], [0.952, 8.836, 14.782], [4.438, 5.021, 11.516], [8.173, 0.139, 11.91], [3.657, 2.301, 12.003], [9.488, 0.433, 11.104], [3.278, 6.048, 12.013], [9.472, 5.055, 10.236], [2.011, 4.146, 6.474], [10.422, 9.556, 10.959], [1.316, 8.785, 7.971], [4.153, 4.334, 8.426], [2.144, 2.854, 12.089], [5.995, 3.208, 6.417], [0.04, 7.7, 5.962], [4.352, 5.691, 7.567], [10.52, 6.942, 11.642], [10.376, 8.912, 13.509], [7.597, 3.036, 6.311], [9.241, 5.176, 6.072], [3.088, 10.144, 9.617], [0.625, 2.893, 11.573], [7.149, 6.672, 11.513], [9.753, 3.099, 7.783], [6.977, 8.189, 12.014], [5.626, 4.54, 5.552], [3.855, 8.33, 7.866], [4.02, 8.399, 6.236], [4.667, 7.1, 5.5], [5.421, 1.825, 5.813], [1.115, 1.322, 7.992], [5.664, 10.141, 10.505], [2.792, 3.655, 7.827], [5.012, 0.698, 8.163], [2.661, 8.774, 8.888], [3.067, 4.83, 5.432], [4.501, 3.654, 12.376], [8.626, 5.834, 9.128], [4.727, -0.52, 18.389], [11.35, 4.547, 18.347], [3.141, 1.047, 24.12], [3.023, 7.662, 19.553], [4.816, 8.639, 19.918], [9.834, 8.305, 18.524], [8.391, 7.444, 23.693], [3.14, 4.858, 22.597], [1.391, 7.446, 23.695], [1.391, 2.194, 23.695], [8.391, 5.971, 22.305], [10.098, 4.54, 20.518], [1.39, 8.696, 22.11], [8.331, -0.016, 18.589], [1.392, 0.723, 22.305], [6.642, 6.3, 24.119], [1.391, 3.446, 22.112], [10.106, -0.372, 17.604], [10.139, 8.738, 24.066], [11.009, 6.978, 20.343], [3.028, 2.136, 20.231], [10.111, -0.651, 20.537], [10.14, 1.047, 24.118], [8.273, 6.73, 19.824], [4.892, 7.444, 23.696], [8.39, 0.722, 22.304], [6.444, 0.69, 18.136], [6.64, 4.858, 22.597], [6.942, 6.079, 16.868], [1.463, -0.414, 18.355], [8.277, 4.461, 18.404], [7.495, 7.686, 15.037], [3.14, 6.298, 24.121], [7.966, 4.346, 15.253], [6.64, -0.391, 22.594], [10.141, 6.298, 24.12], [6.559, -0.754, 20.467], [5.235, 6.636, 19.867], [4.889, 3.444, 22.114], [1.297, 8.696, 19.974], [8.39, 8.695, 22.109], [3.333, 6.086, 18.326], [4.889, 8.694, 22.112], [6.761, 2.085, 19.812], [3.138, 8.739, 24.069], [3.14, -0.391, 22.595], [1.391, 5.972, 22.306], [10.141, -0.39, 22.594], [6.64, 1.048, 24.12], [6.64, 3.49, 24.071], [1.713, 7.414, 14.993], [6.672, 4.601, 20.459], [8.39, 2.194, 23.695], [4.891, 0.722, 22.306], [2.143, 9.931, 14.667], [4.89, 5.971, 22.309], [8.388, 3.445, 22.112], [3.138, 3.489, 24.072], [8.415, 3.239, 20.006], [10.141, 4.859, 22.596], [8.372, 8.874, 19.927], [10.109, 2.319, 19.244], [9.892, 1.248, 16.425], [3.122, 0.778, 18.74], [4.945, 3.261, 19.888], [10.14, 3.488, 24.068], [3.139, -0.534, 20.45], [10.59, 2.884, 17.202], [6.641, 8.74, 24.068], [1.398, 3.387, 19.926], [10.085, 6.117, 18.928], [4.891, 2.194, 23.696], [10.348, 9.105, 15.929], [3.048, 2.982, 15.301], [3.173, 4.649, 19.969], [10.171, 6.08, 14.379], [1.883, 2.231, 17.78], [4.051, -0.262, 14.477], [6.565, 3.95, 16.568], [5.428, 4.533, 18.222], [4.748, 8.593, 15.201], [1.446, 6.848, 17.734], [6.755, -0.632, 16.502], [6.759, 8.088, 18.447], [4.645, 7.206, 17.371], [3.721, 1.255, 13.216], [6.73, 6.059, 18.91], [8.161, 10.179, 14.252], [2.879, 5.236, 16.444], [8.601, 6.11, 15.281], [9.709, 6.149, 16.808], [6.105, 8.092, 16.448], [11.227, 4.0, 15.679], [4.237, 0.816, 15.88], [1.16, 5.921, 16.046], [5.239, 3.805, 15.431], [7.078, 2.2, 16.965]]}, "run_times": ["melt and quench of 2 cells with the learned potential PET-MAD, 64 runs (169 atoms): 2,132 to 3,980 s each on 4 vCPUs (AMD EPYC, Intel Xeon).", "r²SCAN relaxation, 128 runs (169 atoms): 130 to 752 s each on 16 vCPUs (AMD EPYC, Intel Xeon).", "HSE06 single point, 4 runs (169 atoms): 419 to 652 s each on 16 vCPUs (AMD EPYC)."]}